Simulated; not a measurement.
{"formula": "Li2TeS3", "space_group": "P2_1/c", "property": "band gap", "method": {"name": "HSE06, without phonons or spin–orbit coupling, but for the values that name the coupling", "program": "dft", "known_error": "In our tests on 150 semiconductors to which it gave 1 to 4 eV, HSE06 missed the measured gap by 0.3 eV on average, and was up to about 1 eV too narrow in ionic ones."}, "notes": ["HSE06's band edges were sought on its k-mesh, at points where the ground state's bands lie at or near their edges, and where its own levels pointed to a narrower gap. So a place that symmetry doesn't fix is usually taken from those bands, and is only rough.", "The change that spin–orbit coupling makes to the gap is from HSE06 made self-consistent with it.", "Coordinates of k are in the reciprocal axes of the conventional cell."], "structure": {"cell": {"a": 5.434, "b": 11.554, "c": 7.893, "beta": 91.65}, "sites": [["Li", "4e", 0.2357, 0.0862, 0.37], ["Li", "4e", 0.258, 0.7273, 0.3548], ["Te", "4e", 0.2837, 0.0874, 0.8172], ["S", "4e", 0.2294, 0.2445, 0.6238], ["S", "4e", 0.2561, 0.5718, 0.1303], ["S", "4e", 0.2826, 0.599, 0.6368]], "relaxed_in": "r²SCAN", "starting_structure": "a calculated one from the Materials Project"}, "values": {"band_gap_eV": 1.8, "gap_type": "indirect", "valence_top_at": "near k = (0.48, 0, −0.14)", "conduction_bottom_at": "zone-boundary point k = (0.5, 0, 0)", "least_direct_gap_eV": 1.84, "least_direct_gap_at": "near k = (0.49, 0, −0.1)", "band_gap_with_spin_orbit_eV": 1.78, "least_direct_gap_with_spin_orbit_eV": 1.82}, "measured": ["The measured optical gap is 1.95 eV, at an unstated temperature, from the optical absorption spectrum, taken here to be of the form with space group P2_1/c (Pompe et al., Inorganic Chemistry, 2015).", "A measured optical gap includes the effect of vibrations, which usually narrow it, by as much as 1 eV in the widest gaps. The exciton's binding lowers it too, and only some calculations include that. It can lie above a calculated one where the gap is indirect or forbidden, or where it is read from a Tauc plot, which depends on the kind of transition that is assumed."], "ground_state": {"method": "r²SCAN", "program": "dft", "energy_above_hull_meV_per_atom": 0, "band_gap_eV": 1.37, "band_gap_with_spin_orbit_eV": 1.34, "magnetic_order": "none"}, "notes_on_the_results": {"notes": ["At their nearest, the two edges' k-points lie 0.12 Å⁻¹ apart."]}, "run_times": {"this_property": ["HSE06 single point with band energies (24 atoms, 45 k-points, bands at 6 k-points): 52 s on 32 vCPUs (AMD EPYC).", "HSE06 single point with band energies (24 atoms, 12 k-points, bands at 3 k-points): 27 s on 16 vCPUs (AMD EPYC).", "HSE06+SOC single point with band energies (24 atoms, 12 k-points, bands at 3 k-points): 2.2 min on 32 vCPUs (AMD EPYC).", "Together these used 1.8 vCPU-hours."]}}